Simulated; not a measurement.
{"formula": "Pt2AuAl", "space_group": "P4/mmm", "property": "Bader charges", "method": {"name": "r²SCAN, with Bader's analysis of the density", "program": "our DFT code", "known_error": "In our tests on over 100 crystals, our DFT code's and VASP's mean charges of an element differed by 0.01 e in the median, and by about 0.3 e at most, in perchlorates, where our DFT code's match a calculation with all the electrons."}, "notes": ["A Bader charge is not an oxidation state: in a salt it's usually smaller, and in an alloy it also counts how the atoms share the space.", "Our own script averages the atoms' charges, and gives any maximum of the density on a bond between two like atoms of a non-metal or metalloid to those atoms.", "Electrons between the atoms, as in an electride, count as an atom's unless the density has a maximum there.", "The values leave out spin–orbit coupling."], "values": {"mean_charges_e": {"Pt": -0.8, "Au": -0.44, "Al": 2.05}, "mean_basin_volumes_Å3": {"Pt": 18.9, "Au": 17.4, "Al": 5.9}}, "structure": {"cell": {"a": 3.997, "c": 3.825}, "sites": [["Pt", "2e", 0, 0.5, 0.5], ["Au", "1a", 0, 0, 0], ["Al", "1c", 0.5, 0.5, 0]], "relaxed_in": "r²SCAN", "starting_structure": "a calculated one from the Alexandria database"}, "ground_state": {"method": "r²SCAN", "program": "our DFT code", "energy_above_hull_meV_per_atom": 101, "magnetic_order": "none"}, "notes_on_the_results": {"notes": ["The remaining notes are on the crystal's structure and ground state.", "Spin–orbit coupling takes the ground state's density of states at the Fermi level from 0.13 to 0.16 per eV per atom."]}, "run_times": {"this_property": ["Our DFT code, r²SCAN single point with Bader charges (4 atoms, 3,528 k-points): 25 s on 4 vCPUs (Intel Xeon)."]}}